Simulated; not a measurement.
{"formula": "Ti6WIn", "space_group": "R-3m", "property": "a calculation that gave no result", "of": {"calculation": "magnetocrystalline anisotropy", "settings": {"functional": "r2SCAN", "self-consistent": false}}, "method": {"name": "magnetocrystalline anisotropy, for the crystal as relaxed in r²SCAN", "program": "dft"}, "notes": ["The remaining notes are on the crystal's structure and ground state.", "r²SCAN can give a metal moments that are too large, or that the real one lacks, and can choose the wrong order."], "structure": {"cell": {"a": 4.651, "c": 22.636}, "sites": [["Ti", "6c", 0, 0, 0.1165], ["Ti", "6c", 0, 0, 0.2485], ["Ti", "6c", 0, 0, 0.3674], ["W", "3a", 0, 0, 0], ["In", "3b", 0, 0, 0.5]], "relaxed_in": "r²SCAN", "starting_structure": "a calculated one from the Alexandria database"}, "ground_state": {"method": "r²SCAN", "program": "dft", "energy_above_hull_meV_per_atom": 14, "magnetic_order": "antiferromagnetic"}, "notes_on_the_results": {"notes": ["The anisotropy is not settled, since the spins' response to spin–orbit coupling could not be solved."]}, "run_times": {"this_calculation": ["r²SCAN single point with force-theorem magnetic anisotropy, stopped by an error (16 atoms, 128 k-points, spin-polarised): 35 s on 16 vCPUs (AMD EPYC)."]}}